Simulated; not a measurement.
{"formula": "ScPtGe", "space_group": "Pnma", "property": "surface energy and work function", "of": {"face": "(1 0 1)", "termination": "Sc2PtGe, with Pt at 0.84 Å beneath it as cut"}, "method": {"name": "r²SCAN on a slab", "program": "dft", "known_error": "In our r²SCAN tests, work functions were 0.2 eV too low on average and up to 0.7 (37 faces of 16 crystals), and five elements' mean surface energies within 21% of measurement; compounds' are untested."}, "notes": ["The surface stress is rough: in our test on one face of a metal, it went from 0.8 to 1.9 N/m with the mesh and the thickness.", "The cut breaks 14.3 Sc–Ge (3.00 to 3.03 Å), 14.3 Sc–Pt (2.89 to 3.02 Å), 14.3 Sc–Sc (3.39 to 3.69 Å) and 4.8 Pt–Ge (2.50 Å) bonds per nm², for the two new faces together.", "The slab is bare and stoichiometric. A learned potential (PET-OMat) chose its cut and starting positions, from which r²SCAN relaxed it. A reconstruction may have been missed, and no other thickness was tried.", "The values leave out spin–orbit coupling."], "caution": "The crystal's structure or ground state is in some doubt; see the notes after the results.", "values": {"surface_energy_J_per_m2": 1.35, "work_function_eV": 3.68, "tensile_surface_stress_averaged_over_directions_N_per_m": 0.8, "outer_atoms_move_out_from_slab_middle_A": {"Pt": -0.38, "Ge": 0.02, "Sc": {"least": -0.23, "greatest": -0.09}}}, "structure": {"cell": {"a": 6.64, "b": 4.219, "c": 7.435}, "sites": [["Sc", "4c", 0.0016, 0.25, 0.2038], ["Pt", "4c", 0.2943, 0.25, 0.9167], ["Ge", "4c", 0.1943, 0.25, 0.5927]], "relaxed_in": "r²SCAN", "starting_structure": "a calculated one from the Materials Project", "slab": {"atoms": 36, "thickness_A": 14.9, "surface_cell": {"a": 4.22, "b": 9.97, "gamma": 90.0}}}, "ground_state": {"method": "r²SCAN", "program": "dft", "energy_above_hull_meV_per_atom": 0, "magnetic_order": "none"}, "notes_on_the_results": {"notes": ["The remaining notes are on the crystal's structure and ground state.", "Learned potentials relaxed some other structures of this formula and put them higher, and DFT didn't calculate them, so one may still be lower."]}, "run_times": {"this_property": ["The learned potential PET-OMat, first guess at the structure, which DFT may not use (12 atoms): 9 s on 4 vCPUs (AMD EPYC).", "The learned potential PET-OMat, screening and relaxations of candidate slabs, 3 runs (at most 112 atoms): from 47 s (1 face) to 3.4 min (14 faces) on 16 vCPUs, summing to 5.1 min.", "r²SCAN relaxation in a fixed cell, 5 runs (cell with vacuum): from 29 s (24 atoms, 45 k-points, 6 steps) to 87 s (24 atoms, 45 k-points, 9 steps) on 16 vCPUs (AMD EPYC), summing to 5.1 min.", "r²SCAN single point, 9 runs: from 16 s (12 atoms, 1,053 k-points) to 67 s (48 atoms, 56 k-points, cell with vacuum) on 16 vCPUs (AMD EPYC), summing to 5.6 min.", "Together these used 4.2 vCPU-hours.", "These runs were for 5 cuts of its faces together."]}}